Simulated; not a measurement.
{"formula": "Ag3NSeO3", "space_group": "R3c", "property": "point defect", "of": {"defect": "interstitial H"}, "method": {"name": "DD-RSH-CAM supercell at one k-point, with the atoms held where r²SCAN left them after a search in PBEsol, and corrected for its size", "program": "VASP 6.6.1, with our DFT code for the band gap and the permittivities, and pydefect 0.10.1 for the correction", "known_error": "Hydrogen's levels were 0.13 eV from measured ones on average in eight semiconductors."}, "notes": ["Charges from +1 to −1 were calculated, in a supercell of 64 atoms whose images lie 10.5 Å apart. There, at one mean-value k-point, away from Γ, VASP relaxed 13 defect structures with PBEsol, and then, with r²SCAN, the best at each charge that the defect held. A relaxation stops, often at its first step in the second functional, once it is predicted to gain under 4 meV more in the first or 8 meV in the second, and that gain is counted. One that runs out of steps may have up to 50 meV left. The size correction (after Kumagai and Oba) uses a static permittivity of 8.1 to 10.6 by axis.", "VASP then ran DD-RSH-CAM on four of the defect's structures and on the perfect cell, with the atoms held. Those are the states that were stable in r²SCAN or might become so, and the hybrid hasn't tested any other charge. The valence-band top is the perfect cell's highest level, moved by r²SCAN's step from its k-point to the true top, and the gap of 2.6 eV is DD-RSH-CAM's by our DFT code. DD-RSH-CAM's share of exact exchange falls from 100% at short range to 20% at long range, which is the inverse of the crystal's electronic permittivity, and is half way between at 0.4 Å.", "Only its likeliest places were calculated, so a lower one may have been missed. Only the nearest neighbours are listed, so longer bonds may be left out.", "In our tests on nine oxides of Zn, Cd or main-group metals, DD-RSH-CAM's gap was always wider than the measured one, by 0.7 eV on average. So this gap may be too wide, and levels may lie nearer one edge or both than is given.", "The remaining notes are on the crystal's structure and ground state.", "r²SCAN puts Cu's and Ag's filled d levels too high, so such a compound's gap is typically 0.8 to 1.5 eV too narrow, and can close."], "caution": "Some of these results are doubtful; see the notes after them.", "structure": {"cell": {"a": 8.462, "c": 11.555}, "sites": [["Ag", "18b", 0.0609, 0.2614, 0], ["N", "6a", 0, 0, 0.068], ["Se", "6a", 0, 0, 0.2174], ["O", "18b", 0.0733, 0.2086, 0.2726]], "relaxed_in": "r²SCAN", "starting_structure": "a measured one from the Crystallography Open Database"}, "values": {"host_band_gap_eV": 2.58, "stable_charges": [1, 0], "further_charges_may_be_stable": true, "transition_levels": [{"charges": "+1/0", "above_valence_band_eV": null, "below_conduction_band_eV": null}]}, "ground_state": {"method": "r²SCAN", "program": "our DFT code", "energy_above_hull_meV_per_atom": 327, "magnetic_order": "none"}, "notes_on_the_results": {"notes": ["As the Fermi level rises through the gap, the defect's charge goes from +1 to 0. (+1/0) isn't settled: at a charge of 0, not every starting structure settled in the search for a distortion that traps its electron. It isn't known whether the defect can turn negative.", "Counting from the valence-band top, the study from r²SCAN's energies, in HSE06's gap of 1.9 eV, has (+1/0) not settled.", "At a charge of +1, it has 1 N at 1.04 Å, and one Ag atom has moved 1.2 Å away from it.", "These further numbers aren't settled. Another state at a charge of 0 isn't counted, since some of the charge is in a band. If it is counted, then by DD-RSH-CAM's own states, at +1, 0 and −1, (+1/0) lies 0.36 eV inside the conduction band. The energy of so spread an electron depends on the cell. At its one k-point, the perfect crystal's lowest empty level lies 0.63 eV above the conduction-band bottom, and the electron gains up to 0.35 eV by exchange with itself."]}, "run_times": {"this_property": ["Our DFT code, r²SCAN DFPT permittivity and Born charges with their ground state (16 atoms, 108 k-points, further k-points of its own for the field's response): 73 s on 16 vCPUs (AMD EPYC).", "Our DFT code, RPA@r²SCAN dielectric matrix at one q-point with its ground state (16 atoms, 4 k-points, 996 empty bands, 150 eV screening cutoff): 23 s on 16 vCPUs (AMD EPYC).", "Our DFT code, DD-RSH-CAM single point (16 atoms, 80 k-points): 1.8 min on 16 vCPUs (AMD EPYC).", "Our DFT code, r²SCAN single point (16 atoms, 50 k-points): 12 s on 4 vCPUs (AMD EPYC).", "Our DFT code, HSE06 single point (16 atoms, 80 k-points): 56 s on 16 vCPUs (AMD EPYC).", "Our DFT code, r²SCAN single point with band energies (16 atoms, 108 k-points, bands at 4 k-points): 10 s on 4 vCPUs (AMD EPYC).", "Our DFT code, r²SCAN DFPT Γ-point phonons, permittivity and Born charges with their ground state (16 atoms, 108 k-points, further k-points of its own for the field's response): 1.9 min on 16 vCPUs (AMD EPYC).", "pydefect, finite-size charge corrections, 15 runs: 2 to 3 s each on 4 vCPUs, summing to 38 s.", "Its runs, timed or not, include those on the perfect crystal, and the semilocal search for the defect's structures."]}}